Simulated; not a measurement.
{"series": "F on the dangling bonds in a stack of Al₂O₃ on Si(001)", "what_changes": "the site", "about": "These values are gathered from the members' own records, and the series may have further members that aren't given here. A pair of members is compared in the methods that have both. The methods disagree on it if two put it in opposite orders, each by more than any stated margin, and it's otherwise too close to tell if one is within that margin. Signs are counted likewise. A percentage is null where the mean size is within the margin. Agreement between methods doesn't show that they're right.", "quantities": [{"quantity": "the binding energy against the free atoms or radicals, in eV, with the Fermi level at mid-gap in Si", "methods_and_checks": ["Plane-wave PAW DFT, with waves that fade out about a cutoff of 510 eV and end at 561, the one k-point (¼, ¼, ¼) and 0.01 eV of Gaussian smearing. The meta-GGA r²SCAN and the screened hybrid HSE06 each relaxed all the atoms, at a fixed lattice. The learned potential PET-MAD proposed the forms. Each defect is in its lowest held charge, and a group such as OH is whole unless a note says otherwise. A layer's band edges are calculated apart, in the same functional on a k-mesh, and lined up by the potential at its inner atoms. They are the bulk material's, and lack a thin layer's confinement, though a monolayer's are those of the lone sheet. A crystal's have r²SCAN's shift from spin–orbit coupling, which nothing else has, and a glass's lie in the tails of its bands. Against 10 measured activation energies of H₂'s reaction with dangling bonds and of the H's loss, with zero-point terms, HSE06 was 0.35 eV off on average (16% of their size). That missed our marks, but beat predicting no change between like cases. The others' mean misses were: HISS 0.36 eV (17%), r²SCAN 0.39 eV (18%). At the Si and Ge of a channel, its barriers counted from H₂ in the gas were on average 0.33 eV too low (21%), and its energies to free an H atom 0.48 eV too high (18%). Some of the measured barriers count from H₂ dissolved in the oxide, which could move that first error by 0.1 eV (6%) either way. Those are all in Si, SiGe, SiC or SiO₂, and no other material's, passivant's or step's energy was checked. r²SCAN's anharmonic X–H stretches were on average 2.6% from 12 measured ones, some of them on free surfaces. That failed our check, as it did no better between like cases than predicting no change. Against 10 measured levels of dangling bonds at Si and SiC under SiO₂, HSE06 was 0.58 eV off on average (28% of the gap). That failed our check, as it did no better between like cases than predicting no change. On Si its +1/0 levels were on average 0.31 eV too low (28%), and its 0/−1 levels 0.13 eV too high (12%). On SiC those of a C adatom over a second-layer C, which may not be the measured centre, were 2.01 eV too high (62%). Against 46 measured levels of main-group defects in bulk crystals, placed in the middle of such stacks' channels, HSE06 gave a value for 43, and was 0.13 eV off on average (7% of the gap). That missed our marks, but beat predicting no change between like cases. Against 24 measured levels of transition metals placed likewise, HSE06 was 0.18 eV off on average (13% of the gap). That passed our check. Against 9 measured levels in insulators, which are less surely assigned, HSE06 gave a value for 7, and was 0.54 eV off on average (8% of the insulator's calculated gap), mostly too low. That missed our marks, but beat predicting no change between like cases. Against 36 measured valence offsets at insulators, HSE06 was 0.73 eV off on average (36% of their size), mostly too low. That missed our marks, but beat predicting no change between like cases. HSE06's isotropic hyperfine couplings were a median of 22% from 9 measured ones. That missed our marks, but beat predicting no change between like cases. For Al₂O₃ on Si(001), the HSE06 barrier for holes from Si into amorphous Al₂O₃, as a mean over its interfaces, is 0.44 eV (14%) under the median of 4 laboratories' measurements, which span 0.8 eV. For Al₂O₃ on Si(001), the HSE06 barrier for electrons from the valence edge of Si into amorphous Al₂O₃, as a mean over its interfaces, is 0.74 eV (22%) under the median of 2 laboratories' measurements. On Al₂O₃ on Si(001): The disorder of so small a cell leaves a built-in field of about 0.7 V/nm in the film, in HSE06, which shifts its levels with depth."], "members": [{"member": "a dangling bond on Si, backed by three Si, at H108, 0.9 Å into the Si from interface 1, the upper (001) face of Si under Al₂O₃", "note": "The stack was built round an H atom at this site, so a larger passivant may have less room than one that was there as the insulator grew. In HSE06 the passivant isn't only a cap, as it also bonds to other atoms: in charge 0, Al127. Such a charge's energies aren't those of one bond.", "HSE06": 5.25, "HISS": 5.41, "r²SCAN": 5.41}, {"member": "a dangling bond on Si, backed by three Si, at H126, 0.6 Å into the Si from interface 2, the lower (001) face of Si under Al₂O₃", "note": "The stack was built round an H atom at this site, so a larger passivant may have less room than one that was there as the insulator grew.", "HSE06": 5.77, "HISS": 5.87, "r²SCAN": 5.9}, {"member": "a dangling bond on Si, backed by two Si and one O, at H114, 0.6 Å into the Si from interface 1, the upper (001) face of Si under Al₂O₃", "note": "At mid-gap HSE06 has the charge +1 when bare, and 0 with the passivant. The stack was built round an H atom at this site, so a larger passivant may have less room than one that was there as the insulator grew.", "HSE06": 5.75, "HISS": 5.89, "r²SCAN": 5.91}, {"member": "a dangling bond on Si, backed by two Si and one O, at H120, 0.6 Å into the Si from interface 2, the lower (001) face of Si under Al₂O₃", "note": "At mid-gap HSE06 has the charge −1 when bare, and 0 with the passivant. The stack was built round an H atom at this site, so a larger passivant may have less room than one that was there as the insulator grew. Bare: In charge 0 the atoms ended in different forms in HSE06 and r²SCAN, so part of their difference is one of structure.", "HSE06": 5.99, "HISS": 6.19, "r²SCAN": 6.08}], "agreement": {"margin": 0.05, "all methods": {"on_each_member's_sign": {"agree": 4, "disagree": 0}, "on_each_pair's_order": {"agree": 5, "disagree": 0, "too_close_to_tell": 1}}, "HISS against HSE06": {"on_each_member's_sign": {"agree": 4, "disagree": 0}, "on_each_pair's_order": {"agree": 5, "disagree": 0, "too_close_to_tell": 1}, "mean_difference": 0.15, "mean_absolute_difference_as_percent_of_the_mean_size": 2.6, "mean_absolute_difference_in_changes_between_members_as_percent_of_their_mean_size": 14.3}, "r²SCAN against HSE06": {"on_each_member's_sign": {"agree": 4, "disagree": 0}, "on_each_pair's_order": {"agree": 5, "disagree": 0, "too_close_to_tell": 1}, "mean_difference": 0.135, "mean_absolute_difference_as_percent_of_the_mean_size": 2.4, "mean_absolute_difference_in_changes_between_members_as_percent_of_their_mean_size": 10.7}}}, {"quantity": "the energy that passivation takes up, in eV, with atoms exchanged with their elements and the Fermi level at mid-gap in Si", "methods_and_checks": ["Plane-wave PAW DFT, with waves that fade out about a cutoff of 510 eV and end at 561, the one k-point (¼, ¼, ¼) and 0.01 eV of Gaussian smearing. The meta-GGA r²SCAN and the screened hybrid HSE06 each relaxed all the atoms, at a fixed lattice. The learned potential PET-MAD proposed the forms. Each defect is in its lowest held charge, and a group such as OH is whole unless a note says otherwise. A layer's band edges are calculated apart, in the same functional on a k-mesh, and lined up by the potential at its inner atoms. They are the bulk material's, and lack a thin layer's confinement, though a monolayer's are those of the lone sheet. A crystal's have r²SCAN's shift from spin–orbit coupling, which nothing else has, and a glass's lie in the tails of its bands. Against 10 measured activation energies of H₂'s reaction with dangling bonds and of the H's loss, with zero-point terms, HSE06 was 0.35 eV off on average (16% of their size). That missed our marks, but beat predicting no change between like cases. The others' mean misses were: HISS 0.36 eV (17%), r²SCAN 0.39 eV (18%). At the Si and Ge of a channel, its barriers counted from H₂ in the gas were on average 0.33 eV too low (21%), and its energies to free an H atom 0.48 eV too high (18%). Some of the measured barriers count from H₂ dissolved in the oxide, which could move that first error by 0.1 eV (6%) either way. Those are all in Si, SiGe, SiC or SiO₂, and no other material's, passivant's or step's energy was checked. r²SCAN's anharmonic X–H stretches were on average 2.6% from 12 measured ones, some of them on free surfaces. That failed our check, as it did no better between like cases than predicting no change. Against 10 measured levels of dangling bonds at Si and SiC under SiO₂, HSE06 was 0.58 eV off on average (28% of the gap). That failed our check, as it did no better between like cases than predicting no change. On Si its +1/0 levels were on average 0.31 eV too low (28%), and its 0/−1 levels 0.13 eV too high (12%). On SiC those of a C adatom over a second-layer C, which may not be the measured centre, were 2.01 eV too high (62%). Against 46 measured levels of main-group defects in bulk crystals, placed in the middle of such stacks' channels, HSE06 gave a value for 43, and was 0.13 eV off on average (7% of the gap). That missed our marks, but beat predicting no change between like cases. Against 24 measured levels of transition metals placed likewise, HSE06 was 0.18 eV off on average (13% of the gap). That passed our check. Against 9 measured levels in insulators, which are less surely assigned, HSE06 gave a value for 7, and was 0.54 eV off on average (8% of the insulator's calculated gap), mostly too low. That missed our marks, but beat predicting no change between like cases. Against 36 measured valence offsets at insulators, HSE06 was 0.73 eV off on average (36% of their size), mostly too low. That missed our marks, but beat predicting no change between like cases. HSE06's isotropic hyperfine couplings were a median of 22% from 9 measured ones. That missed our marks, but beat predicting no change between like cases. For Al₂O₃ on Si(001), the HSE06 barrier for holes from Si into amorphous Al₂O₃, as a mean over its interfaces, is 0.44 eV (14%) under the median of 4 laboratories' measurements, which span 0.8 eV. For Al₂O₃ on Si(001), the HSE06 barrier for electrons from the valence edge of Si into amorphous Al₂O₃, as a mean over its interfaces, is 0.74 eV (22%) under the median of 2 laboratories' measurements. On Al₂O₃ on Si(001): The disorder of so small a cell leaves a built-in field of about 0.7 V/nm in the film, in HSE06, which shifts its levels with depth."], "members": [{"member": "a dangling bond on Si, backed by three Si, at H108, 0.9 Å into the Si from interface 1, the upper (001) face of Si under Al₂O₃", "note": "The stack was built round an H atom at this site, so a larger passivant may have less room than one that was there as the insulator grew. In HSE06 the passivant isn't only a cap, as it also bonds to other atoms: in charge 0, Al127. Such a charge's energies aren't those of one bond.", "HSE06": -4.48, "HISS": -4.76, "r²SCAN": -4.55}, {"member": "a dangling bond on Si, backed by three Si, at H126, 0.6 Å into the Si from interface 2, the lower (001) face of Si under Al₂O₃", "note": "The stack was built round an H atom at this site, so a larger passivant may have less room than one that was there as the insulator grew.", "HSE06": -4.99, "HISS": -5.22, "r²SCAN": -5.05}, {"member": "a dangling bond on Si, backed by two Si and one O, at H114, 0.6 Å into the Si from interface 1, the upper (001) face of Si under Al₂O₃", "note": "At mid-gap HSE06 has the charge +1 when bare, and 0 with the passivant. The stack was built round an H atom at this site, so a larger passivant may have less room than one that was there as the insulator grew.", "HSE06": -4.97, "HISS": -5.25, "r²SCAN": -5.06}, {"member": "a dangling bond on Si, backed by two Si and one O, at H120, 0.6 Å into the Si from interface 2, the lower (001) face of Si under Al₂O₃", "note": "At mid-gap HSE06 has the charge −1 when bare, and 0 with the passivant. The stack was built round an H atom at this site, so a larger passivant may have less room than one that was there as the insulator grew. Bare: In charge 0 the atoms ended in different forms in HSE06 and r²SCAN, so part of their difference is one of structure.", "HSE06": -5.22, "HISS": -5.54, "r²SCAN": -5.22}], "agreement": {"margin": 0.05, "all methods": {"on_each_member's_sign": {"agree": 4, "disagree": 0}, "on_each_pair's_order": {"agree": 5, "disagree": 0, "too_close_to_tell": 1}}, "HISS against HSE06": {"on_each_member's_sign": {"agree": 4, "disagree": 0}, "on_each_pair's_order": {"agree": 5, "disagree": 0, "too_close_to_tell": 1}, "mean_difference": -0.277, "mean_absolute_difference_as_percent_of_the_mean_size": 5.6, "mean_absolute_difference_in_changes_between_members_as_percent_of_their_mean_size": 12.1}, "r²SCAN against HSE06": {"on_each_member's_sign": {"agree": 4, "disagree": 0}, "on_each_pair's_order": {"agree": 5, "disagree": 0, "too_close_to_tell": 1}, "mean_difference": -0.055, "mean_absolute_difference_as_percent_of_the_mean_size": 1.1, "mean_absolute_difference_in_changes_between_members_as_percent_of_their_mean_size": 12.5}}}]}